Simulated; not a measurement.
{"formula": "AmVSi2O7", "space_group": "C2", "property": "refractive index and optical absorption", "method": {"name": "r²SCAN+U by independent particles, moved to HSE06's gap, without excitons, local fields, phonons or spin–orbit coupling", "program": "dft", "known_error": "We have no test on magnets, and in our tests on 54 other crystals with direct gaps over 1.2 eV, it missed the refractive index measured below the gap by 3% on average."}, "notes": ["Spin–orbit coupling, which is left out, splits a partly filled f shell, and may change the gap and this spectrum markedly.", "HSE06 can hold up moments and open a false gap in a compound that is really a metal, as many with one d electron or a mixed valence are.", "The onsets share the error of HSE06's gap. We have no test on such magnets, and in our tests on four magnetic dioxides of actinides HSE06 missed the measured gap by 0.3 eV on average.", "Coordinates of k are in the reciprocal axes of the conventional cell.", "The remaining notes are on the crystal's structure and ground state.", "Nearly all the compounds of Am from which the hull is built are copies of like elements' compounds, so a missing competing phase is likelier than usual.", "A partly filled 5f shell has several states in r²SCAN, and a calculation can end in one that is up to 0.1 eV per atom above the lowest, with another gap and another ranking of the magnetic orders. In our tests against measurement, r²SCAN bound trivalent americium too weakly, by about 0.8 eV for each Am atom, and tetravalent by 0.4. So it can make americium divalent where it really isn't.", "The ground state's moments on americium are the spins alone, without the orbital moments that spin–orbit coupling brings. In trivalent americium, the usual kind, the orbital moment cancels the spin, so americium may really have no moment.", "r²SCAN puts the filled 5f levels of americium too high and the empty ones too low, so the real gap may be much wider than r²SCAN's, as it was by 1.5 to 2 eV in our tests of three dioxides.", "With spin–orbit coupling a gap in r²SCAN+U is usually too narrow, so it needn't be nearer the real one than the gap without.", "r²SCAN+U can choose the wrong magnetic order, or give one to a crystal that really has none."], "caution": "Some of these results are doubtful; see the notes after them.", "structure": {"cell": {"a": 6.766, "b": 8.506, "c": 4.642, "beta": 99.7}, "sites": [["Am", "2a", 0, 0, 0], ["V", "2a", 0, 0.6026, 0], ["Si", "4c", 0.2161, 0.2804, 0.4216], ["O", "2b", 0, 0.2137, 0.5], ["O", "4c", 0.1289, 0.7883, 0.2738], ["O", "4c", 0.1896, 0.4429, 0.2382], ["O", "4c", 0.2221, 0.6395, 0.7848]], "relaxed_in": "r²SCAN+U (U = 1 eV on V)", "starting_structure": "a guess, made by putting other elements into another crystal's structure, with its cell estimated from like compounds, by learned potentials and a fit to DFT's volumes"}, "values": {"refractive_index_at_long_wavelengths": 1.85, "electronic_permittivity": 3.41, "refractive_index_at_589_nm": 1.89, "refractive_index_at_589_nm_by_polarisation": {"along c": 1.83, "along b": 1.91, "perpendicular to the bc plane": 1.94}, "birefringence_at_long_wavelengths": 0.094, "birefringence_at_589_nm": 0.117, "abbe_number": 17, "onset_of_direct_absorption_at_1_per_μm_eV": 2.96, "onset_above_band_gap_eV": 0.09, "onset_of_direct_absorption_at_10_per_μm_eV": 3.53, "direct_absorption_at_589_nm_per_μm": 0, "efficiency_of_an_ideal_solar_cell_0.5_μm_thick_by_direct_absorption_percent": 4.4}, "ground_state": {"method": "r²SCAN+U", "program": "dft", "energy_above_hull_meV_per_atom": 45, "magnetic_order": "ferromagnetic"}, "notes_on_the_results": {"notes": ["Every transition is moved up by 2.38 eV, which makes the least direct gap 2.96 eV, as in HSE06. The band gap in HSE06 is 2.87 eV, and without phonons nothing is absorbed between the two.", "The transition across r²SCAN+U's least direct gap, at a point near k = (0.56, 0, −0.11), is forbidden or nearly so: its Kane energy 2|p|²/m is under 0.01 eV. No transition at that point up to 3.0 eV higher has a mean Kane energy of 1 eV.", "Up to 10 eV, the mean ε₂, smoothed by 0.1 eV, has 6 peaks, of which the lowest in energy and the most prominent are 0.66 at 3.1 eV, 1.0 at 3.6 eV, 0.93 at 4.2 eV and 2.8 at 9.3 eV.", "Sunlight (AM1.5G) offers 2.6 mA/cm² above the band gap of 2.87 eV, of which a film 500 nm thick on a mirror, with no reflection at its front, absorbs 1.9 by direct transitions. With only the radiative loss of a perfect absorber with that gap, a film's efficiency would be 4.4%. That is as uncertain as the absorption near the edge.", "The shift exceeds the gap that it corrects, so the strength of the absorption near the edge is uncertain. Where that absorption is strong, the index is uncertain too, even at long wavelengths. In a magnet one shift for all transitions is crude, and those within an ion's own shell, which colour many such crystals, are missing. With Am, spin–orbit coupling could lower the edge by anything from almost nothing to about 1.2 eV, and no value from this spectrum is corrected for that. If p, d or f levels of Am form a band edge, spin–orbit coupling mixes them, which can brighten a weak or forbidden transition, though not one that parity forbids. r²SCAN+U misplaces the f levels of Am, so the transitions from or to them are unreliable."]}, "run_times": {"this_property": ["HSE06 single point with band energies, 2 runs (11 atoms, 54 k-points, bands at 7 k-points, spin-polarised): 1.9 to 3.5 min each on 16 vCPUs (Intel Xeon).", "PBEsol+U single point, 2 runs (11 atoms, 24 k-points, spin-polarised): 38 to 69 s each on 4 vCPUs (Intel Xeon).", "PBEsol+U search for the lowest filling of the orbitals (11 atoms, 24 k-points, spin-polarised, light settings): 33 s on 4 vCPUs (Intel Xeon).", "r²SCAN+U single point with independent-particle optics, 2 runs (11 atoms, 384 k-points, spin-polarised): 89 s (1 k-point for the optics, 32 empty bands) and 5.1 min (48 empty bands, k·p interpolation between the k-points) on 16 vCPUs (Intel Xeon).", "Together these used 3.4 vCPU-hours."]}}